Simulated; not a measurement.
{"material": "Rb2SbBr6", "space_group": "Fm-3m (225)", "method": "Plane-wave PAW DFT in our DFT code, on a perfect, fully ordered crystal, which may really be disordered, or stable only at another pressure or temperature. The main method, r²SCAN, relaxed it at 0 K within its space group, and searched its primitive cell for a lower electronic or magnetic state. Its Fermi surface is in r²SCAN, PBEsol, LAK (the meta-GGA of Lebeda, Aschebrock and Kümmel), HSE06 and r²SCAN with spin–orbit coupling, all from that structure and any moments, with no further search. Spin–orbit coupling is left out unless it's named. The interpolated bands were cut into sheets at a row of energies, for a thermal mean at 295 K, and Chambers's formula was summed over the electrons' semiclassical orbits on them, without magnetic breakdown. Except in any section on phonons, the scattering isn't calculated. Every state is assumed to have either the same mean free path λ or the same relaxation time, whose size then cancels from the weak-field Hall coefficient.", "definitions": "The Hall tensor R is that of E = (R B) × J, and is negative for electrons. Its mean is a third of its trace. The Hall density is 1/|eR|, from that mean, and counts the carriers only for a single round pocket. ρλ is the resistivity times an equal path, and its mean is that of the mean conductivity. The Hall mobility is the size of the mean R over the mean resistivity, so in an anisotropic metal it mixes directions. It's left out where the anisotropy is extreme, or puts it above the mobility for every choice of axes. The ballistic conductance is per area of the named plane. x lies along a, y in the plane of a and b, and z at right angles to both.", "tests": "Our tests, as shares of a Hall tensor's largest component (or of 0.5e-10 m³/C, if that is more), for assumed scattering: in the main method, finer meshes and sheets moved about 4,000 metals' tensors at 0 K by a median 0.3%, about one in 100 by over 10%, and the worst by 56%. Our own sum over the triangles stands in for the orbits where the usual sheets failed, where ρλ differs over tenfold between directions, or where the tensors at 0 and 295 K lie very far apart. In PBEsol, VASP with BoltzTraP2 repeated 131 cells of up to 8 atoms within a median 2.5% for equal paths and 5% for equal times, though a tenth were over about 20% off, and the worst 73%. The finer settings moved the mean transverse magnetoresistance at 100 T nm by a median 0.3% of itself and up to 20%, where it's over 0.001%. HSE06's k-mesh is twice as coarse as the others', and neither it nor the phonons' meshes were tested.", "lab_check": "Our Hall coefficients missed their lab check, which was fixed beforehand for equal paths. In 15 nonmagnetic compounds at room temperature, two of them silicides and none an aluminide, the main method's differed from the measured ones by a median 59%, with one sign wrong, and 5 of 14 elements' signs were wrong too. For equal times the compounds' differed by 57%, with no sign wrong. With the phonons' own scattering they differed by 39%, with no sign wrong, in the 14 that gave a value. Most of the measurements are of films or were read off figures, and three doubtful ones were left out. Other studies of three of our worst misses, which we looked for only afterwards, differ from those used by up to tenfold and lie nearer to ours, so these figures may overstate our errors up to twofold.", "doubts": ["Dispersion may matter to its structure, and was left out, so any weakly bound layers or chains may lie too far apart."], "with_the_phonons'_scattering": "Its phonons weren't calculated, so its stability is unchecked too.", "Hall_coefficient_at_295_K_for_assumed_scattering_1e-10_m3_C": {"r²SCAN": {"equal_mean_free_paths": -5.86, "equal_relaxation_times": -10.2}, "PBEsol": {"equal_mean_free_paths": -5.55, "equal_relaxation_times": -9.68}, "LAK": {"equal_mean_free_paths": -6.06, "equal_relaxation_times": -10.5}, "HSE06": {"equal_mean_free_paths": -5.7, "equal_relaxation_times": -9.99}, "r²SCAN with spin–orbit coupling": {"equal_mean_free_paths": -5.94, "equal_relaxation_times": -10.3}}, "its_mean_for_equal_paths": {"sign": "All 5 methods with a value have it negative, though they share that assumption.", "range_across_methods_1e-10_m3_C": 0.51, "as_percent_of_their_mean_size": 8.8}, "from_that_mean": {"r²SCAN": {"sign": "as of electrons", "Hall_density_1e22_per_cm3": 1.07, "Hall_density_per_atom": 0.371, "Hall_mobility_for_each_nm_of_path_cm2_V_s": 0.9}, "PBEsol": {"sign": "as of electrons", "Hall_density_1e22_per_cm3": 1.12, "Hall_density_per_atom": 0.391, "Hall_mobility_for_each_nm_of_path_cm2_V_s": 0.852}, "LAK": {"sign": "as of electrons", "Hall_density_1e22_per_cm3": 1.03, "Hall_density_per_atom": 0.358, "Hall_mobility_for_each_nm_of_path_cm2_V_s": 0.934}, "HSE06": {"sign": "as of electrons", "Hall_density_1e22_per_cm3": 1.09, "Hall_density_per_atom": 0.381, "Hall_mobility_for_each_nm_of_path_cm2_V_s": 0.88}, "r²SCAN with spin–orbit coupling": {"sign": "as of electrons", "Hall_density_1e22_per_cm3": 1.05, "Hall_density_per_atom": 0.366, "Hall_mobility_for_each_nm_of_path_cm2_V_s": 0.912}}, "by_band_in_r²SCAN_for_equal_paths": {"about": "The bands near the Fermi level, upwards in energy, but for those with next to no part. Two that a screw axis sticks together on a face of the zone count as one.", "bands": [{"percent_of_the_conductivity": 100.0, "part_of_the_mean_Hall_coefficient_1e-10_m3_C": -5.86}]}, "magnetoresistance": {"about": "The rise of the resistivity in a field, in % and to no finer than 0.001, for equal paths. It depends only on the field times the path. A mean is over fields and currents along x, y and z. These values have no lab check.", "transverse_mean": {"r²SCAN": {"100 T nm": 0.23, "1000 T nm": 15.0}, "PBEsol": {"100 T nm": 0.23, "1000 T nm": 15.0}, "LAK": {"100 T nm": 0.23, "1000 T nm": 15.0}, "HSE06": {"100 T nm": 0.23, "1000 T nm": 15.0}, "r²SCAN with spin–orbit coupling": {"100 T nm": 0.23, "1000 T nm": 15.0}}, "longitudinal_mean": {"r²SCAN": {"100 T nm": 0.4, "1000 T nm": 19.0}, "PBEsol": {"100 T nm": 0.4, "1000 T nm": 19.0}, "LAK": {"100 T nm": 0.41, "1000 T nm": 19.0}, "HSE06": {"100 T nm": 0.41, "1000 T nm": 19.0}, "r²SCAN with spin–orbit coupling": {"100 T nm": 0.4, "1000 T nm": 18.0}}}, "Fermi_surface": {"r²SCAN": {"rho_lambda_1e-16_ohm_m2": 65.1, "mean_speed_1e5_m_s": 2.69, "ballistic_conductance_1e15_S_m2": {"(001)": 0.102, "(110)": 0.117, "(111)": 0.123}}, "PBEsol": {"rho_lambda_1e-16_ohm_m2": 65.2, "mean_speed_1e5_m_s": 2.68, "ballistic_conductance_1e15_S_m2": {"(001)": 0.102, "(110)": 0.117, "(111)": 0.122}}, "LAK": {"rho_lambda_1e-16_ohm_m2": 64.9, "mean_speed_1e5_m_s": 2.8, "ballistic_conductance_1e15_S_m2": {"(001)": 0.102, "(110)": 0.117, "(111)": 0.123}}, "HSE06": {"rho_lambda_1e-16_ohm_m2": 64.8, "mean_speed_1e5_m_s": 3.05, "ballistic_conductance_1e15_S_m2": {"(001)": 0.102, "(110)": 0.117, "(111)": 0.123}}, "r²SCAN with spin–orbit coupling": {"rho_lambda_1e-16_ohm_m2": 65.1, "mean_speed_1e5_m_s": 2.64, "ballistic_conductance_1e15_S_m2": {"(001)": 0.102, "(110)": 0.117, "(111)": 0.122}}}, "at_0_K": {"Hall_coefficient_1e-10_m3_C": {"r²SCAN": {"equal_mean_free_paths": -4.96, "equal_relaxation_times": -8.85}, "PBEsol": {"equal_mean_free_paths": -4.78, "equal_relaxation_times": -8.38}, "LAK": {"equal_mean_free_paths": -5.17, "equal_relaxation_times": -9.3}, "HSE06": {"equal_mean_free_paths": -4.99, "equal_relaxation_times": -8.96}, "r²SCAN with spin–orbit coupling": {"equal_mean_free_paths": -5.0, "equal_relaxation_times": -8.93}}, "largest_change_of_a_component_with_finer_meshes_and_sheets_in_r²SCAN": {"equal_mean_free_paths": {"1e-10_m3_C": 0.003, "percent_of_the_largest_component": 0.1}, "equal_relaxation_times": {"1e-10_m3_C": 0.007, "percent_of_the_largest_component": 0.1}}}, "copper_calculated_likewise": {"Hall_coefficient_at_295_K_1e-10_m3_C": {"with_the_phonons'_scattering": {"r²SCAN": -0.399, "PBEsol": -0.389, "RPBE": -0.477}, "equal_mean_free_paths": {"r²SCAN": -0.357, "PBEsol": -0.358, "LAK": -0.35, "HSE06": -0.375}, "equal_relaxation_times": {"r²SCAN": -0.452, "PBEsol": -0.453, "LAK": -0.444, "HSE06": -0.472}}, "transverse_magnetoresistance_at_100_T_nm_percent": {"r²SCAN": 0.027, "PBEsol": 0.027, "LAK": 0.027, "HSE06": 0.028}}, "structure_in_r²SCAN": {"conventional_cell": {"lengths_A": [10.7787, 10.7787, 10.7787], "angles_deg": [90.0, 90.0, 90.0]}, "primitive_vectors_A": [[0.0, 5.3893, 5.3893], [5.3893, 0.0, 5.3893], [5.3893, 5.3893, 0.0]], "fractional_sites": [["Rb", 0.25, 0.25, 0.25], ["Rb", 0.75, 0.75, 0.75], ["Sb", 0.0, 0.0, 0.0], ["Br", 0.7506, 0.2494, 0.2494], ["Br", 0.2494, 0.7506, 0.7506], ["Br", 0.2494, 0.7506, 0.2494], ["Br", 0.7506, 0.2494, 0.7506], ["Br", 0.2494, 0.2494, 0.7506], ["Br", 0.7506, 0.7506, 0.2494]]}, "run_times": ["r²SCAN relaxation of the crystal, with a search for lower electronic states, in our DFT code (9 atoms): 46 s on 32 vCPUs (AMD EPYC 9755).", "r²SCAN Fermi sheets at 295 K, with their orbits in a magnetic field, in our DFT code (9 atoms): 19 s on 16 vCPUs (AMD EPYC).", "r²SCAN Fermi sheets at 0 K, with their orbits in a magnetic field, in our DFT code, 2 runs (9 atoms): 7 to 27 s each on 16 vCPUs (AMD EPYC).", "PBEsol Fermi sheets at 295 K, with their orbits in a magnetic field, in our DFT code (9 atoms): 20 s on 16 vCPUs (Intel Xeon).", "PBEsol Fermi sheets at 0 K, with their orbits in a magnetic field, in our DFT code (9 atoms): 19 s on 16 vCPUs (Intel Xeon).", "LAK Fermi sheets at 295 K, with their orbits in a magnetic field, in our DFT code (9 atoms): 19 s on 16 vCPUs (AMD EPYC).", "LAK Fermi sheets at 0 K, with their orbits in a magnetic field, in our DFT code (9 atoms): 36 s on 16 vCPUs (Intel Xeon).", "HSE06 Fermi sheets at 295 K, with their orbits in a magnetic field, in our DFT code (9 atoms): 60 s on 16 vCPUs (Intel Xeon).", "HSE06 Fermi sheets at 0 K, with their orbits in a magnetic field, in our DFT code (9 atoms): 37 s on 16 vCPUs (Intel Xeon).", "r²SCAN with spin–orbit coupling Fermi sheets at 295 K, with their orbits in a magnetic field, in our DFT code (9 atoms): 36 s on 16 vCPUs (Intel Xeon).", "r²SCAN with spin–orbit coupling Fermi sheets at 0 K, with their orbits in a magnetic field, in our DFT code (9 atoms): 62 s on 16 vCPUs (Intel Xeon)."]}